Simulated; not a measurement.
{"formula": "AgInS2", "space_group": "I-42d", "property": "an insulator's gap by self-consistent GW, with excitons in the screening", "method": {"name": "QSGW with the vertex, starting from the crystal as relaxed in r²SCAN", "program": "VASP 6.6.1; our DFT code", "as_run": ["QSGW with the vertex, by VASP on top of our DFT code's G₀W₀, on the structure that r²SCAN relaxed in our DFT code, without spin–orbit coupling or phonons. Starting from HSE06, the levels and orbitals are iterated in both G and the screening, first plainly and then with the attraction between electrons and holes in the screening."], "by_quantity": ["band gap, least direct gap: QSGW with the vertex"], "in_general": "Quasiparticle self-consistent GW, with a vertex that adds the attraction between electrons and holes to its screening, and so removes most of plain QSGW's excess. A like method missed measured gaps by 0.3 eV on average over 101 crystals (Großmann and colleagues, 2025). Spin–orbit coupling and phonons, which both narrow gaps, are left out. Our DFT code calculates the first step and VASP the further cycles. Our own scripts extrapolate the first step in plane waves and k-points, add the cycles' change, corrected for their coarse mesh, and interpolate onto denser bands.", "caveats": ["The vertex's step is from 8 k-points, with 36 filled bands and 34 empty ones. The numerical error is about ±0.21 eV, its largest part from the vertex's bands and cycles."]}, "notes": ["QSGW with the vertex, by VASP on top of our DFT code's G₀W₀, on the structure that r²SCAN relaxed in our DFT code, without spin–orbit coupling or phonons. Starting from HSE06, the levels and orbitals are iterated in both G and the screening, first plainly and then with the attraction between electrons and holes in the screening.", "The attraction between electrons and holes makes the electrons screen more strongly, and that is what narrows the gap."], "values": {"band_gap_by_QSGW_with_the_vertex_in_eV": 1.77, "least_direct_gap_by_QSGW_with_the_vertex_in_eV": 1.77}, "structure": {"cell": {"a": 5.897, "c": 11.328}, "sites": [["Ag", "4a", 0, 0, 0], ["In", "4b", 0, 0, 0.5], ["S", "8d", 0.2618, 0.25, 0.125]], "relaxed_in": "r²SCAN", "starting_structure": "a measured one from the Crystallography Open Database"}, "notes_on_the_results": {"notes": ["Band gap by QSGW with the vertex: 1.77 eV, direct, at Γ.", "Between the two edge states HSE06 gives a gap of 1.47 eV, one step of GW from it gives 1.78, QSGW gives 2.05 and QSGW with the vertex gives 1.77.", "Spin–orbit coupling changes r²SCAN's gap by under 0.02 eV, which isn't included."], "on_the_method": {"uncertainty_of_the_calculation": {"band gap": "0.21 eV"}}}, "run_times": {"this_calculation": ["Our DFT code, G₀W₀@HSE06 quasiparticle energies with their ground state (8 atoms, 32 k-points, 491 bands, 100 eV screening cutoff): 2.2 min on 4 vCPUs (Intel Xeon).", "Our DFT code, G₀W₀@HSE06 quasiparticle energies with their ground state (8 atoms, 4×4×4 k-mesh, 491 bands, 100 eV screening cutoff): 53 s on 16 vCPUs (AMD EPYC).", "Our DFT code, G₀W₀@r²SCAN quasiparticle energies with their ground state, 4 runs (8 atoms, 4 k-points): from 16 s (491 bands, 100 eV screening cutoff) to 1.9 min (1,927 bands, 260 eV screening cutoff) on 4 vCPUs (Intel Xeon), summing to 3.3 min.", "Our DFT code, r²SCAN single point with band energies (8 atoms, 147 k-points, bands at 10 k-points): 13 s on 4 vCPUs (Intel Xeon).", "Our DFT code, r²SCAN+SOC single point with band energies (8 atoms, 75 k-points, with a search for the band edges over many further k-points): 31 s on 16 vCPUs (Intel Xeon)."]}}